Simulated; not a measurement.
{"formula": "BaZrO3", "space_group": "Pm-3m", "property": "barrier to an ion's migration", "of": {"ion": "Ba", "charge": 2, "mechanism": "interstitial", "path": "the easiest"}, "method": {"name": "HSE06 in a supercell, on paths from nudged elastic bands in the learned potential PET-MAD", "program": "The DFT code, with UPET 0.3.1 and ASE 3.30 for the paths", "known_error": "In our tests on 21 barriers of charged defects in insulators, nearly all of them vacancies, HSE06 missed the measured one by 0.16 eV on average and was too low in 17, where r²SCAN missed by 0.13 eV."}, "notes": ["The barrier is the least energy, above the lowest form of one isolated interstitial, at which the hops that were found join into an endless path. The energy to make the interstitial, its binding to other defects, and zero-point motion are left out.", "The supercell has 80 atoms and repeats every 11.9 Å, with the crystal's lattice held. The interstitial is made by adding Ba²⁺, against a uniform background charge, so no polaron goes with it. The lattice is r²SCAN's, and HSE06's own could give another barrier. The potential has no notion of charge, so its own energies may be those of another charge.", "The potential's own values, the hops' lengths and the size corrections come from structures that the learned potential PET-MAD relaxed and DFT didn't. The potential was trained on r²SCAN, and has no notion of charge.", "Each energy has its own size correction, for the strain between the defect and its periodic copies, which the potential finds in a cell of 320 atoms.", "HSE06 samples the supercell's whole zone with one special k-point.", "Fixed settings of the search for hops, unless a run says otherwise: BFGS relaxes the defect's forms to 0.015 eV/Å or for 150 steps, whichever comes first. A band starts with 5 to 9 images between its ends, and has springs of 1 eV/Å² and the improved tangent. FIRE moves it to 0.3 eV/Å or for 25 steps, and then, with its top image climbing and looser limits for the others, to 0.04 eV/Å or for 80 steps. A band that passes a resting place is split there. A top image that hasn't settled is then moved on its own, by BFGS. A hop is given up if its ends relax to other places, if over 0.12 eV/Å is left on its top image, or if an atom jumps over 2.2 Å between images. In a larger cell BFGS relaxes each form and saddle to 0.01 eV/Å or for 110 steps, with a saddle kept from moving along its band. Any band still running 120 minutes into the search is stopped, and so is any relaxation at 180 minutes.", "Fixed settings of DFT's correction of a hop: it takes up to 10 quasi-Newton steps, which start from the potential's force constants and move no atom over 0.2 Å. They end once the next is predicted to change the energy by under 0.02 eV, or 0.06 after the last that is allowed, and that change is added. A saddle whose first forces reach 0.15 eV/Å (rms) is also tested by a step off it, if any step is left. HSE06 takes its own such steps after the semilocal functional's, from that one's geometry and force constants wherever it has settled the cell.", "The remaining notes are on the crystal's structure and ground state.", "The gap in r²SCAN is typically 20 to 30% too narrow, by our tests."], "caution": "Some of these results are doubtful; see the notes after them.", "values": {"barrier_eV": 0.85, "path_crosses_the_crystal": "along ⟨100⟩, or along a like direction in a separate row", "hops_calculated_in_DFT": [{"between": "two like forms of the interstitial", "atoms_move_by_Å": [1.47, 1.37, 1.37], "saddle_above_the_lowest_form_eV": 0.85}], "neighbours_of_the_ion_that_moves_farthest": {"at_the_limiting_saddle": "4 O at 2.33 to 2.47 Å and 3 Zr at 2.87 to 3.19 Å", "nearest_other_atom_there": "Ba at 2.91 Å", "nearest_O_there_had_they_not_moved": "1.80 to 2.43 Å"}, "size_correction_in_the_barrier_eV": 0.11, "by_the_learned_potential_alone": {"barrier_eV": 0.73, "energies_along_the_limiting_hop_without_size_correction_eV": [0.0, 0.15, 0.46, 0.61, 0.44, 0.13, 0.0], "limiting_hop_bows_by_Å": 0.3}}, "structure": {"cell": {"a": 4.205}, "sites": [["Ba", "1a", 0, 0, 0], ["Zr", "1b", 0.5, 0.5, 0.5], ["O", "3c", 0, 0.5, 0.5]], "relaxed_in": "r²SCAN", "starting_structure": "a measured one from the Crystallography Open Database"}, "ground_state": {"method": "r²SCAN", "program": "dft", "energy_above_hull_meV_per_atom": 0, "magnetic_order": "none"}, "notes_on_the_results": {"notes": ["As the potential relaxes it, without DFT, the interstitial is a pair of Ba atoms 2.74 Å apart, in place of one on a site of Ba.", "For comparison, r²SCAN by the DFT code puts the limiting saddle 0.87 eV above the same form of the interstitial, with the same correction for the cell's size, where HSE06 has 0.85.", "On the interstitial as r²SCAN had relaxed it, HSE06 found forces of 0.06 eV/Å (rms), so small that the gain from relaxing was only estimated. On the saddle as r²SCAN had relaxed it, HSE06 found forces of 0.07 eV/Å (rms), and took 1 step, which moved atoms by up to 0.07 Å.", "HSE06's barrier was sought only for the easiest path. In the semilocal functional, the easiest path takes 0.87 eV, and joining hops into one network in all three directions takes 1.41 eV, by a calculation that rests partly on structures which only the potential relaxed.", "In the supercell the potential has 0.61 eV for the saddle that limits its own easiest path, and on the same structures, with no atom moved, a second potential, PET-OMat, has 0.58 eV.", "The search follows a limited number of forms and hops, and can miss a lower path. Of 3 candidate hops, 2 were followed to a saddle."]}, "run_times": {"this_property": ["HSE06 single point, 4 runs: from 4 s (5 atoms, 54 k-points) to 54 s (81 atoms, 1 k-point, charged cell) on 16 vCPUs (AMD EPYC), summing to 2.5 min.", "r²SCAN single point, 5 runs: from 6 s (5 atoms, 54 k-points) to 54 s (81 atoms, 1 k-point, charged cell) on 4 vCPUs, summing to 2.5 min.", "The learned potential PET-MAD, relaxations and nudged elastic bands for an interstitial's hops (81 atoms, at least 2 paths, minima and saddles relaxed again with 321 atoms): 4.3 min on 16 vCPUs (Intel Xeon).", "The learned potential PET-MAD, finite-difference Hessian to precondition DFT's steps, 2 runs (81 atoms): 72 to 75 s each on 4 vCPUs (Intel Xeon).", "Together these used 2.1 vCPU-hours."]}}